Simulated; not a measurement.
{"formula": "Ca3AsN", "space_group": "Pnma", "property": "vacancy", "of": {"defect": "As vacancy", "charge": 0}, "method": {"name": "r²SCAN supercell, relaxed in a fixed cell", "program": "dft", "known_error": "In 25 pure metals the vacancy's energy was 0.3 eV from the measured one on average and up to 1.1 eV off, and five vacancies other than O's in compounds with a gap were 0.2 to 1.1 eV too low; no alloy or metallic compound was checked, and of magnetic compounds only two oxides, whose O vacancies were 0.3 and 0.9 eV too high."}, "notes": ["It is in a supercell of 80 atoms that repeats every 13.4 Å.", "In the compound the chemical potential of As is at most its element's, and wherever it is lower, the vacancy costs less by as much.", "This functional tends to spread electrons that may really be localised, with a distortion and a deep level, and no starting structure was made to localise a single one.", "Only the neutral defect was calculated, though in a crystal with a gap a charged one may cost less.", "The remaining notes are on the crystal's structure and ground state.", "The gap in r²SCAN is typically 20 to 30% too narrow, by our tests."], "structure": {"cell": {"a": 6.699, "b": 9.502, "c": 6.701}, "sites": [["Ca", "4c", 0.0062, 0.25, 0.0396], ["Ca", "8d", 0.2186, 0.0204, 0.7186], ["As", "4c", 0.4834, 0.25, -0.0019], ["N", "4a", 0, 0, 0]], "relaxed_in": "r²SCAN", "starting_structure": "a measured one from the Crystallography Open Database"}, "values": {"formation_energy_with_its_atom_put_in_its_element_eV": 4.73, "the_same_with_no_atom_moved_eV": 5.03, "element_as": "black As (space group Cmce, not its usual form)", "change_of_net_moment_muB": null}, "ground_state": {"method": "r²SCAN", "program": "dft", "energy_above_hull_meV_per_atom": 0, "magnetic_order": "none"}, "notes_on_the_results": {"notes": ["Relaxing moves the nearest atoms: 10 Ca by 0.01 to 0.13 Å outwards.", "It has no moment in this cell, where both spins share an odd number of electrons equally, though a lone vacancy would have at least one unpaired. The crystal's gap in r²SCAN is 1.26 eV, and the vacancy leaves 1.0 electrons in the conduction band or near it. Further filled levels lie up to about 0.2 eV above the valence band. Electrons or holes crowd the band of so small a cell, and an estimate of that, 0.20 eV, has been taken off the energy. Even so, the vacancy's energy can lie 0.5 eV from a lone one's.", "A learned potential (PET-OMat) gave DFT its first guess, and found no other low minimum by pushing the atoms around this vacancy."]}, "run_times": {"this_property": ["The learned potential PET-OMat, relaxations of a supercell with a vacancy (79 atoms, 1 defect position): 36 s on 16 vCPUs (Intel Xeon).", "r²SCAN relaxation in a fixed cell, 2 runs (4 k-points, 4 steps): 44 s (79 atoms) and 70 s (80 atoms) on 16 vCPUs (Intel Xeon).", "r²SCAN single point, 4 runs (79 atoms): from 28 s (4 k-points) to 1.7 min (4 k-points, spin-polarised) on 16 vCPUs (Intel Xeon), summing to 4.0 min.", "r²SCAN single point, 2 runs (20 atoms): 9 s (16 k-points) and 11 s (32 k-points) on 4 vCPUs (AMD EPYC).", "Together these used 1.8 vCPU-hours.", "Its runs, timed or not, include those on the perfect crystal, but not any shared ones behind its element's energy."]}}